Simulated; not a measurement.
{"material": "amorphous SiO₂/largely crystalline HfO₂ with an oxide layer of 75% Ta and 25% Nb", "family": "dipole layers between amorphous silica and largely crystalline hafnia", "design": {"dopant": "Ta", "codopant": "Nb", "share": 25}, "added_cations_1e14_per_cm2": {"Nb": 1.81, "Ta": 5.44}, "method": "Learned potentials made this structure. NEP89 quenched the two films, and PET-MAD relaxed them, and then, with every mass set to 25 u, melted the middle of the stack at 5000 K, held it at 3200 K for 4.5 ps, cooled it to 1400 K in 9 ps and then to 100 K, and relaxed it. r²SCAN at 500 eV (PAW, Γ point, dipole correction) then relaxed it for up to 12 steps, towards 0.12 eV/Å. Atoms tagged 0 stayed where the potentials put them, and those tagged 2 moved as one body. The undoped stacks' and crystalline oxides' values were calculated beforehand in the DFT code, with the same PAW files. A threshold shift is the vacuum step of a blank, which is the same stack with a layer of HfO₂, less this stack's.", "check_against_measurements": "This method missed its check: for six elements, differences between mean shifts were 0.32 V off, where 0.25 was allowed and predicting no change gives 0.44. That supports a large change's direction, and not its size. The other quantities are unchecked. No measured shift was compared for Nb.", "limits": "There is no silicon channel, gate metal or fixed charge, and the layer was put at the interface by hand. The potentials have no explicit long-range electrostatics. PET-MAD's energies favour large dipoles more than r²SCAN's do, so it probably exaggerates differences between layers. The slab's free faces can set its gap. The melt's height is fixed by an assumed volume for each oxide, which the added thickness mostly repeats.", "note": "This is one small glass. Its step scatters from glass to glass by 0.6 to 1.2 V, depending on the layer, so only the mean of many is a prediction. A state's shares are as the DFT code divides it among the atoms, and another division would give other shares.", "zero_of_the_shifts": "The blank only adds HfO₂ to HfO₂, which should shift nothing, yet its vacuum step lies 0.26 ± 0.05 V from that of the stack with no layer, for an unknown cause. So the zero of these shifts is unsure by about that much, and those from the blank were mostly more negative than the measured ones. This layer's mean shift is negative from the blank and positive from the stack with no layer, so the calculation doesn't show which way it moves a threshold.", "threshold_shift_of_all_cells_V": {"mean": -0.196, "standard_error": 0.076, "cells": 127, "mean_from_the_stack_with_no_layer": 0.067}, "r2SCAN": {"vacuum_step_hafnia_less_silica_eV": -3.184, "slab_gap_eV": 1.78, "highest_filled_state_shares": {"O": 0.94, "Si": 0.05, "Hf": 0.0, "Ta": 0.0, "Nb": 0.0}, "lowest_empty_state_shares": {"O": 0.3, "Si": 0.0, "Hf": 0.03, "Ta": 0.08, "Nb": 0.6}, "threshold_shift_V": 2.186, "largest_force_left_eV_per_angstrom": 0.113, "dopants": {"Nb": {"effective_coordination_number": 4.86, "oxygen_bond_angstrom": 1.931, "share_of_its_oxygens_on_Si": 0.0, "share_of_its_oxygens_on_Hf": 0.73}, "Ta": {"effective_coordination_number": 4.64, "oxygen_bond_angstrom": 1.913, "share_of_its_oxygens_on_Si": 0.08, "share_of_its_oxygens_on_Hf": 0.64}}, "Si_O_Si_bridges": 46, "oxygens_on_one_Si": 5, "O_O_bonds": 0}, "structure_from_the_learned_potentials": {"cell_angstrom": [10.5, 10.5, 30.0], "elements": "O O Si Si Si Si O Si O O O Si O O O O O O O O Si Si Si Si O O O O O O O Si O O O O O O Si O Si O O O Si Si Si Si O O Si Si Si O O O Si O O O O O O Si Si Si O O O O O O Hf O O O Hf O Hf O O Hf Hf O Hf O O O O Hf O Hf Hf O O O O O O O O O O O O O O O O Hf O O Hf Hf O Hf O O O O Hf Hf Hf O Hf Hf Hf Hf O O O O O O Hf O O O O Hf Hf O O Hf O O O O Ta O O O Ta O O O O Nb O O O Ta O Ta Nb Ta O O O O Ta O", "tags": "0100001111100111010100100100001000100110110110111110111110110001001100001121112222212221222111221122212121111112122221121212122112112221121121211111111111111111111111111111", "positions_angstrom": [[1.488, 1.186, 7.059], [3.79, 1.491, 9.959], [5.208, 3.607, 6.403], [2.001, 6.512, 8.624], [0.108, 1.765, 7.753], [2.524, 10.424, 6.833], [10.382, 3.725, 11.323], [6.705, 2.204, 10.664], [3.612, 2.904, 13.067], [3.438, 0.508, 12.256], [5.41, 2.299, 11.596], [10.142, 4.735, 8.053], [2.964, 9.984, 8.352], [9.34, 10.295, 10.488], [4.51, 9.486, 10.309], [7.904, 0.237, 15.664], [0.076, 7.246, 5.259], [7.615, 8.582, 13.743], [6.92, 10.474, 6.271], [5.461, 9.378, 12.706], [5.449, 0.636, 6.605], [6.545, 5.991, 6.544], [6.3, 5.332, 11.893], [3.738, 6.014, 6.268], [5.057, 3.62, 8.019], [6.666, 3.472, 9.642], [7.717, 6.801, 5.789], [5.443, 2.107, 5.926], [2.614, 6.814, 5.435], [1.752, 9.341, 5.901], [2.205, 6.988, 10.14], [5.653, 4.68, 9.083], [9.348, 0.839, 7.244], [1.266, 7.563, 7.628], [7.379, 8.676, 10.967], [9.539, 5.99, 7.233], [3.376, 6.123, 7.853], [3.169, 8.298, 12.237], [8.851, 3.957, 10.811], [9.103, 8.836, 6.374], [4.085, 9.594, 11.883], [0.379, 1.931, 9.348], [10.342, 3.314, 7.273], [0.587, 1.161, 11.808], [4.538, 3.745, 14.02], [9.23, 7.217, 6.188], [3.703, 2.038, 11.596], [6.711, 8.437, 12.402], [5.302, 5.347, 10.561], [9.092, 4.452, 9.269], [0.829, 2.461, 10.86], [4.172, 0.146, 9.23], [1.821, 7.761, 11.522], [8.185, 2.529, 11.275], [7.865, 5.064, 11.531], [0.985, 9.063, 11.076], [10.472, 10.197, 11.625], [7.96, 9.428, 8.468], [2.336, 2.915, 11.081], [6.885, 0.663, 10.195], [6.523, 4.466, 5.977], [3.907, 4.44, 5.84], [3.986, 0.092, 6.086], [7.869, 9.907, 10.014], [1.427, 7.761, 6.011], [8.323, 10.082, 7.042], [5.796, 4.494, 13.208], [0.993, 6.847, 12.603], [5.176, 6.732, 6.078], [1.083, 5.178, 8.664], [6.45, 5.825, 8.195], [5.37, 0.556, 8.225], [7.502, 6.234, 20.48], [0.087, 0.29, 15.629], [7.549, 4.2, 22.918], [8.084, 7.932, 16.206], [9.374, 7.858, 17.815], [9.325, 5.543, 21.117], [7.55, 7.981, 24.297], [0.554, 6.734, 22.716], [4.049, 4.206, 22.928], [5.8, 5.316, 23.202], [4.047, 7.984, 24.303], [7.88, 9.48, 18.403], [5.8, 0.072, 23.21], [0.549, 4.205, 22.928], [9.299, 1.435, 24.69], [5.799, 5.356, 21.158], [2.298, 1.44, 24.697], [4.049, 2.736, 24.321], [5.799, 1.437, 24.688], [0.54, 6.234, 20.291], [7.488, 9.648, 20.413], [9.302, 2.764, 21.083], [2.299, 9.132, 24.734], [2.299, 3.884, 24.741], [6.946, 2.591, 17.393], [9.304, 10.308, 21.118], [9.296, 3.88, 24.739], [0.552, 9.459, 22.918], [4.042, 1.487, 22.734], [7.938, 6.286, 18.46], [2.298, 6.69, 24.681], [0.711, 1.117, 19.382], [7.548, 1.482, 22.732], [2.824, 2.856, 20.675], [5.803, 0.067, 21.156], [0.774, 4.235, 19.441], [7.478, 4.11, 19.66], [4.19, 4.411, 20.213], [0.26, 6.38, 18.208], [4.037, 6.735, 22.717], [7.206, 6.759, 14.85], [0.551, 7.982, 24.302], [5.801, 9.128, 24.729], [2.299, 0.078, 23.215], [7.549, 9.455, 22.911], [1.726, 7.994, 20.371], [10.45, 8.012, 15.643], [4.047, 9.459, 22.918], [0.501, 9.66, 20.184], [0.549, 2.735, 24.322], [4.017, 1.082, 20.607], [9.3, 6.685, 24.669], [0.781, 2.578, 20.668], [9.299, 5.316, 23.201], [2.299, 5.322, 23.206], [3.697, 7.591, 20.708], [5.465, 2.741, 20.825], [5.802, 3.882, 24.74], [3.91, 8.075, 17.165], [2.408, 5.578, 21.096], [5.797, 6.688, 24.668], [0.551, 1.487, 22.735], [7.549, 2.733, 24.318], [9.092, 6.26, 14.1], [5.287, 7.108, 15.199], [9.298, 9.125, 24.727], [9.328, 1.351, 17.634], [4.933, 2.416, 17.208], [9.301, 0.072, 23.211], [2.654, 5.382, 17.233], [7.547, 6.729, 22.714], [9.188, 9.419, 14.812], [1.343, 2.69, 17.111], [6.496, 7.954, 20.476], [9.93, 9.69, 13.058], [7.057, 5.136, 16.089], [7.73, 4.465, 17.659], [3.739, 4.964, 14.754], [0.671, 5.088, 15.523], [2.229, 0.137, 21.141], [7.45, 2.564, 20.8], [9.447, 4.153, 17.303], [4.948, 2.832, 15.321], [7.449, 1.181, 19.604], [4.759, 3.964, 18.37], [0.711, 0.845, 17.218], [9.53, 7.933, 19.982], [3.926, 1.319, 18.646], [0.176, 9.462, 18.176], [0.395, 6.588, 14.418], [4.175, 6.346, 19.436], [4.025, 9.792, 17.774], [7.662, 0.669, 17.4], [0.981, 4.58, 17.37], [2.46, 10.469, 17.032], [4.027, 9.387, 19.631], [5.558, 0.257, 17.114], [6.357, 6.835, 12.585], [3.627, 6.514, 15.838], [2.29, 7.281, 14.922]]}, "structure_after_r2SCAN": {"cell_angstrom": [10.5, 10.5, 30.0], "elements": "O O Si Si Si Si O Si O O O Si O O O O O O O O Si Si Si Si O O O O O O O Si O O O O O O Si O Si O O O Si Si Si Si O O Si Si Si O O O Si O O O O O O Si Si Si O O O O O O Hf O O O Hf O Hf O O Hf Hf O Hf O O O O Hf O Hf Hf O O O O O O O O O O O O O O O O Hf O O Hf Hf O Hf O O O O Hf Hf Hf O Hf Hf Hf Hf O O O O O O Hf O O O O Hf Hf O O Hf O O O O Ta O O O Ta O O O O Nb O O O Ta O Ta Nb Ta O O O O Ta O", "tags": "0100001111100111010100100100001000100110110110111110111110110001001100001121112222212221222111221122212121111112122221121212122112112221121121211111111111111111111111111111", "positions_angstrom": [[1.488, 1.186, 7.059], [3.779, 1.486, 9.964], [5.208, 3.607, 6.403], [2.001, 6.512, 8.624], [0.108, 1.765, 7.753], [2.524, 10.424, 6.833], [10.402, 3.746, 11.335], [6.729, 2.236, 10.691], [3.645, 3.001, 13.021], [3.442, 0.549, 12.29], [5.423, 2.252, 11.604], [10.142, 4.735, 8.053], [2.964, 9.984, 8.352], [9.387, 10.218, 10.513], [4.558, 9.528, 10.335], [8.161, 0.413, 15.526], [0.076, 7.246, 5.259], [7.74, 8.726, 13.659], [6.92, 10.474, 6.271], [5.511, 9.465, 12.744], [5.449, 0.636, 6.605], [6.545, 5.991, 6.544], [6.369, 5.436, 11.834], [3.738, 6.014, 6.268], [5.057, 3.62, 8.019], [6.663, 3.501, 9.676], [7.717, 6.801, 5.789], [5.443, 2.107, 5.926], [2.614, 6.814, 5.435], [1.752, 9.341, 5.901], [2.304, 6.988, 10.118], [5.653, 4.68, 9.083], [9.348, 0.839, 7.244], [1.266, 7.563, 7.628], [7.351, 8.719, 10.923], [9.539, 5.99, 7.233], [3.376, 6.123, 7.853], [3.268, 8.332, 12.233], [8.878, 4.004, 10.82], [9.103, 8.836, 6.374], [4.138, 9.663, 11.903], [0.354, 1.926, 9.359], [10.342, 3.314, 7.273], [0.585, 1.178, 11.811], [4.593, 3.882, 13.906], [9.23, 7.217, 6.188], [3.707, 2.063, 11.578], [6.754, 8.536, 12.382], [5.336, 5.417, 10.544], [9.1, 4.444, 9.271], [0.828, 2.478, 10.85], [4.172, 0.146, 9.23], [1.956, 7.822, 11.448], [8.17, 2.62, 11.355], [7.936, 5.178, 11.498], [1.172, 9.142, 10.95], [10.596, 10.181, 11.558], [7.96, 9.428, 8.468], [2.334, 2.926, 11.068], [6.993, 0.733, 10.165], [6.523, 4.466, 5.977], [3.907, 4.44, 5.84], [3.986, 0.092, 6.086], [7.908, 9.931, 9.992], [1.427, 7.761, 6.011], [8.323, 10.082, 7.042], [5.879, 4.554, 13.11], [1.125, 6.91, 12.524], [5.176, 6.732, 6.078], [1.083, 5.178, 8.664], [6.45, 5.825, 8.195], [5.37, 0.556, 8.225], [7.82, 6.405, 20.329], [0.316, 0.399, 15.469], [7.876, 4.372, 22.774], [8.266, 8.099, 16.103], [9.658, 8.015, 17.642], [9.644, 5.73, 20.976], [7.877, 8.153, 24.153], [0.882, 6.906, 22.572], [4.377, 4.378, 22.784], [6.127, 5.489, 23.058], [4.375, 8.156, 24.159], [8.187, 9.666, 18.26], [6.127, 0.245, 23.066], [0.877, 4.377, 22.784], [9.626, 1.607, 24.546], [6.123, 5.533, 21.023], [2.626, 1.612, 24.554], [4.376, 2.908, 24.177], [6.127, 1.609, 24.544], [0.853, 6.41, 20.122], [7.815, 9.832, 20.259], [9.617, 2.956, 20.974], [2.627, 9.304, 24.59], [2.626, 4.057, 24.597], [7.217, 2.752, 17.242], [9.626, 10.479, 20.976], [9.623, 4.052, 24.595], [0.879, 9.631, 22.774], [4.369, 1.659, 22.591], [8.23, 6.449, 18.319], [2.625, 6.862, 24.537], [1.018, 1.279, 19.239], [7.875, 1.654, 22.588], [3.134, 3.029, 20.543], [6.13, 0.248, 21.015], [1.079, 4.399, 19.308], [7.779, 4.274, 19.527], [4.504, 4.583, 20.088], [0.534, 6.532, 18.07], [4.365, 6.907, 22.573], [7.397, 6.896, 14.76], [0.878, 8.154, 24.158], [6.129, 9.3, 24.585], [2.627, 0.25, 23.071], [7.877, 9.627, 22.767], [2.045, 8.164, 20.182], [10.64, 8.148, 15.659], [4.375, 9.632, 22.774], [0.813, 9.822, 20.016], [0.876, 2.907, 24.178], [4.329, 1.245, 20.463], [9.628, 6.857, 24.526], [1.087, 2.74, 20.507], [9.627, 5.488, 23.058], [2.626, 5.494, 23.062], [4.019, 7.774, 20.547], [5.786, 2.925, 20.719], [6.13, 4.054, 24.596], [4.11, 8.263, 17.036], [2.734, 5.755, 20.952], [6.125, 6.86, 24.524], [0.878, 1.659, 22.591], [7.876, 2.905, 24.174], [9.301, 6.451, 14.086], [5.494, 7.186, 15.202], [9.625, 9.298, 24.584], [9.613, 1.541, 17.478], [5.202, 2.591, 17.091], [9.628, 0.244, 23.067], [2.928, 5.512, 17.158], [7.875, 6.901, 22.57], [9.363, 9.509, 14.717], [1.589, 2.843, 16.962], [6.837, 8.135, 20.347], [10.198, 9.547, 12.999], [7.299, 5.259, 15.965], [7.994, 4.621, 17.525], [3.822, 5.158, 14.585], [0.929, 5.239, 15.402], [2.555, 0.301, 21.002], [7.766, 2.74, 20.666], [9.714, 4.317, 17.18], [5.05, 3.038, 15.236], [7.758, 1.368, 19.454], [5.108, 4.141, 18.263], [0.956, 0.979, 17.035], [9.862, 8.113, 19.838], [4.208, 1.506, 18.523], [0.448, 9.644, 18.025], [0.616, 6.765, 14.348], [4.521, 6.526, 19.302], [4.303, 9.97, 17.622], [7.936, 0.852, 17.258], [1.238, 4.708, 17.232], [2.732, 10.667, 16.92], [4.347, 9.566, 19.486], [5.85, 0.442, 16.99], [6.441, 6.925, 12.584], [3.789, 6.662, 15.734], [2.464, 7.518, 14.857]]}, "run_times": ["melt and quench of 2 cells with the learned potential PET-MAD, 64 runs (172 atoms): 3,466 to 6,627 s each on 4 vCPUs (AMD EPYC, Intel Xeon).", "r²SCAN relaxation, 128 runs (172 atoms): 137 to 808 s each on 16 vCPUs (AMD EPYC, Intel Xeon).", "HSE06 single point, 4 runs (172 atoms): 474 to 618 s each on 16 vCPUs (AMD EPYC)."]}